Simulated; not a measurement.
{"material": "amorphous SiO₂/largely crystalline HfO₂ with an oxide layer of 75% Mg and 25% Zr", "family": "dipole layers between amorphous silica and largely crystalline hafnia", "design": {"dopant": "Zr", "codopant": "Mg", "share": 75}, "added_cations_1e14_per_cm2": {"Mg": 5.44, "Zr": 1.81}, "method": "Learned potentials made this structure. NEP89 quenched the two films, and PET-MAD relaxed them, and then, with every mass set to 25 u, melted the middle of the stack at 5000 K, held it at 3200 K for 4.5 ps, cooled it to 1400 K in 9 ps and then to 100 K, and relaxed it. r²SCAN at 500 eV (PAW, Γ point, dipole correction) then relaxed it for up to 12 steps, towards 0.12 eV/Å. Atoms tagged 0 stayed where the potentials put them, and those tagged 2 moved as one body. The undoped stacks' and crystalline oxides' values were calculated beforehand in the DFT code, with the same PAW files. A threshold shift is the vacuum step of a blank, which is the same stack with a layer of HfO₂, less this stack's.", "check_against_measurements": "This method missed its check: for six elements, differences between mean shifts were 0.32 V off, where 0.25 was allowed and predicting no change gives 0.44. That supports a large change's direction, and not its size. The other quantities are unchecked. No measured shift was compared for Zr.", "limits": "There is no silicon channel, gate metal or fixed charge, and the layer was put at the interface by hand. The potentials have no explicit long-range electrostatics. PET-MAD's energies favour large dipoles more than r²SCAN's do, so it probably exaggerates differences between layers. The slab's free faces can set its gap. The melt's height is fixed by an assumed volume for each oxide, which the added thickness mostly repeats.", "note": "This is one small glass. Its step scatters from glass to glass by 0.6 to 1.2 V, depending on the layer, so only the mean of many is a prediction. A state's shares are as the DFT code divides it among the atoms, and another division would give other shares.", "zero_of_the_shifts": "The blank only adds HfO₂ to HfO₂, which should shift nothing, yet its vacuum step lies 0.26 ± 0.05 V from that of the stack with no layer, for an unknown cause. So the zero of these shifts is unsure by about that much, and those from the blank were mostly more negative than the measured ones. This layer's mean shift is negative from the blank and positive from the stack with no layer, so the calculation doesn't show which way it moves a threshold.", "threshold_shift_of_all_cells_V": {"mean": -0.155, "standard_error": 0.074, "cells": 128, "mean_from_the_stack_with_no_layer": 0.11}, "r2SCAN": {"vacuum_step_hafnia_less_silica_eV": -2.185, "slab_gap_eV": 3.736, "highest_filled_state_shares": {"Si": 0.04, "O": 0.94, "Hf": 0.0, "Mg": 0.01, "Zr": 0.0}, "lowest_empty_state_shares": {"Si": 0.0, "O": 0.4, "Hf": 0.59, "Mg": 0.0, "Zr": 0.0}, "threshold_shift_V": 0.043, "largest_force_left_eV_per_angstrom": 0.108, "dopants": {"Mg": {"effective_coordination_number": 4.13, "oxygen_bond_angstrom": 1.992, "share_of_its_oxygens_on_Si": 0.74, "share_of_its_oxygens_on_Hf": 0.35}, "Zr": {"effective_coordination_number": 5.03, "oxygen_bond_angstrom": 2.069, "share_of_its_oxygens_on_Si": 0.42, "share_of_its_oxygens_on_Hf": 0.67}}, "Si_O_Si_bridges": 41, "oxygens_on_one_Si": 15, "O_O_bonds": 0}, "structure_from_the_learned_potentials": {"cell_angstrom": [10.5, 10.5, 28.0], "elements": "Si Si O O O Si O Si Si O O Si O O Si O O O O O O Si O O Si Si Si Si O O O Si O O O O Si O Si O O O O O Si O O O Si O O Si O Si O O Si O O O Si O Si O O O O O Si O Si O Hf O Hf O O O O O O O O O Hf Hf Hf Hf O O O O O O O Hf Hf Hf O O O O O Hf Hf O O O O Hf O Hf O O O Hf O Hf Hf O Hf O O Hf O O O O Hf Hf Hf O Hf O O O O O Hf O Hf O O O O O O Mg O Mg Mg Zr Zr Mg O O O O O Mg O Mg", "tags": "110100111011100001001011010000100110001000000011011111000101111100111011111111111121212121222112112221222221222212122122121212212121112121111222111111111111111111", "positions_angstrom": [[10.055, 7.813, 12.571], [5.679, 7.515, 9.336], [6.332, 1.3, 5.054], [4.194, 1.017, 13.773], [5.314, 8.679, 8.261], [4.929, 1.329, 5.907], [4.319, 8.807, 14.103], [8.584, 4.266, 10.333], [0.791, 0.22, 12.454], [9.841, 3.925, 6.781], [7.543, 4.777, 11.461], [7.095, 0.735, 12.299], [9.258, 2.842, 10.807], [1.359, 10.039, 5.3], [8.41, 9.022, 7.248], [3.289, 8.158, 5.481], [5.456, 6.79, 6.277], [9.774, 5.375, 10.097], [3.045, 9.826, 7.493], [9.927, 9.384, 6.819], [4.479, 6.557, 9.882], [8.284, 3.799, 7.242], [4.325, 7.82, 17.118], [6.088, 2.098, 12.227], [10.483, 0.13, 5.946], [0.648, 8.287, 15.507], [7.74, 1.018, 5.828], [6.879, 6.454, 6.972], [4.402, 2.863, 5.988], [0.426, 1.409, 6.816], [0.814, 1.181, 10.977], [3.821, 6.833, 6.26], [3.861, 0.31, 5.217], [3.468, 2.223, 11.462], [1.024, 3.936, 11.298], [8.003, 7.577, 6.643], [0.567, 2.962, 7.207], [3.082, 6.84, 7.738], [0.342, 2.685, 10.46], [7.867, 2.301, 6.815], [8.279, 9.181, 8.84], [9.19, 0.723, 5.074], [6.716, 6.516, 8.591], [3.444, 5.372, 5.633], [4.472, 10.071, 8.267], [1.948, 3.514, 6.633], [8.138, 1.158, 13.446], [4.227, 10.394, 9.778], [2.856, 9.693, 5.863], [4.432, 3.67, 13.45], [4.675, 5.006, 15.761], [3.37, 5.806, 8.93], [6.517, 8.127, 10.61], [3.564, 4.555, 14.553], [8.104, 3.951, 8.834], [0.556, 2.949, 8.825], [3.469, 4.04, 6.583], [10.24, 9.473, 12.489], [7.447, 10.14, 6.61], [8.823, 7.16, 13.455], [4.439, 2.194, 12.662], [2.207, 9.941, 12.235], [0.75, 5.484, 10.774], [0.623, 6.762, 11.773], [3.98, 4.497, 8.088], [5.157, 0.792, 7.441], [2.007, 5.681, 9.763], [7.766, 0.04, 10.99], [5.132, 10.224, 14.084], [7.414, 4.981, 6.547], [7.943, 9.022, 10.407], [8.894, 7.963, 11.173], [7.65, 6.44, 18.749], [1.097, 2.217, 17.152], [7.694, 1.257, 18.883], [7.94, 0.039, 17.06], [9.437, 0.158, 19.173], [7.851, 5.125, 17.01], [5.799, 5.366, 18.433], [0.697, 7.494, 16.993], [6.18, 6.057, 13.483], [9.56, 2.66, 19.144], [2.519, 9.564, 22.938], [9.69, 7.872, 19.271], [2.517, 2.88, 21.412], [2.444, 3.704, 17.477], [6.016, 8.129, 21.418], [9.456, 9.21, 17.762], [4.267, 6.726, 20.932], [6.02, 2.587, 19.329], [9.518, 9.56, 22.942], [7.766, 9.248, 21.125], [2.516, 1.504, 22.885], [9.422, 5.397, 18.992], [4.331, 2.803, 17.326], [4.269, 0.215, 22.51], [2.647, 9.229, 17.562], [9.411, 3.853, 17.489], [2.517, 6.754, 22.887], [0.767, 9.248, 21.122], [0.77, 6.727, 20.931], [6.07, 0.055, 18.847], [0.767, 3.998, 21.119], [6.017, 2.881, 21.412], [7.768, 0.214, 22.511], [2.515, 4.313, 22.939], [7.766, 6.728, 20.932], [2.718, 5.404, 18.595], [4.266, 1.477, 20.928], [7.768, 5.464, 22.511], [0.77, 1.476, 20.926], [9.517, 2.88, 21.412], [0.671, 4.813, 17.31], [6.018, 4.309, 22.941], [4.234, 10.398, 17.208], [4.267, 5.464, 22.513], [7.768, 1.476, 20.928], [6.054, 9.36, 17.079], [0.768, 5.464, 22.51], [9.518, 6.751, 22.885], [0.82, 1.152, 18.86], [4.268, 3.998, 21.124], [2.486, 7.888, 19.173], [9.517, 8.13, 21.416], [7.851, 7.909, 17.43], [4.27, 9.25, 21.121], [9.517, 1.5, 22.881], [0.773, 10.07, 17.562], [2.518, 8.13, 21.415], [4.361, 1.313, 18.802], [0.768, 0.215, 22.508], [6.016, 7.81, 19.292], [4.308, 6.697, 18.826], [2.627, 0.159, 19.089], [6.017, 9.558, 22.946], [2.064, 9.076, 15.54], [9.518, 4.311, 22.939], [2.496, 2.672, 19.261], [6.064, 3.903, 16.96], [6.05, 0.134, 15.383], [0.729, 6.381, 18.732], [6.018, 1.498, 22.879], [7.768, 3.998, 21.122], [6.014, 6.749, 22.887], [6.454, 8.084, 15.477], [7.574, 2.561, 17.339], [6.676, 3.2, 15.042], [2.86, 0.579, 10.784], [0.698, 1.183, 13.69], [2.478, 8.519, 13.525], [6.513, 4.079, 13.13], [7.874, 1.619, 15.366], [5.034, 6.933, 14.764], [8.27, 7.589, 15.254], [6.138, 10.037, 12.83], [9.667, 8.936, 15.654], [2.411, 3.694, 15.282], [3.241, 6.05, 14.02], [0.722, 7.673, 14.005], [7.459, 6.693, 12.068], [9.501, 2.781, 15.671], [0.856, 2.348, 15.122]]}, "structure_after_r2SCAN": {"cell_angstrom": [10.5, 10.5, 28.0], "elements": "Si Si O O O Si O Si Si O O Si O O Si O O O O O O Si O O Si Si Si Si O O O Si O O O O Si O Si O O O O O Si O O O Si O O Si O Si O O Si O O O Si O Si O O O O O Si O Si O Hf O Hf O O O O O O O O O Hf Hf Hf Hf O O O O O O O Hf Hf Hf O O O O O Hf Hf O O O O Hf O Hf O O O Hf O Hf Hf O Hf O O Hf O O O O Hf Hf Hf O Hf O O O O O Hf O Hf O O O O O O Mg O Mg Mg Zr Zr Mg O O O O O Mg O Mg", "tags": "110100111011100001001011010000100110001000000011011111000101111100111011111111111121212121222112112221222221222212122122121212212121112121111222111111111111111111", "positions_angstrom": [[10.238, 7.906, 12.481], [5.718, 7.545, 9.347], [6.332, 1.3, 5.054], [4.434, 1.313, 13.652], [5.314, 8.679, 8.261], [4.929, 1.329, 5.907], [4.6, 9.082, 14.002], [8.647, 4.334, 10.283], [0.941, 0.288, 12.434], [9.841, 3.925, 6.781], [7.661, 4.938, 11.401], [7.278, 0.984, 12.087], [9.29, 2.911, 10.811], [1.359, 10.039, 5.3], [8.41, 9.022, 7.248], [3.289, 8.158, 5.481], [5.456, 6.79, 6.277], [9.848, 5.409, 9.994], [3.045, 9.826, 7.493], [9.927, 9.384, 6.819], [4.512, 6.585, 9.886], [8.284, 3.799, 7.242], [4.69, 8.025, 16.84], [6.261, 2.328, 12.0], [10.483, 0.13, 5.946], [0.95, 8.463, 15.284], [7.74, 1.018, 5.828], [6.879, 6.454, 6.972], [4.402, 2.863, 5.988], [0.426, 1.409, 6.816], [0.907, 1.269, 10.987], [3.821, 6.833, 6.26], [3.861, 0.31, 5.217], [3.587, 2.422, 11.348], [1.034, 3.996, 11.307], [8.003, 7.577, 6.643], [0.567, 2.962, 7.207], [3.082, 6.84, 7.738], [0.373, 2.738, 10.457], [7.867, 2.301, 6.815], [8.279, 9.181, 8.84], [9.19, 0.723, 5.074], [6.716, 6.516, 8.591], [3.444, 5.372, 5.633], [4.472, 10.071, 8.267], [1.948, 3.514, 6.633], [8.35, 1.433, 13.199], [4.271, 10.426, 9.776], [2.856, 9.693, 5.863], [4.676, 3.955, 13.225], [4.883, 5.241, 15.611], [3.426, 5.818, 8.92], [6.566, 8.192, 10.61], [3.841, 4.879, 14.315], [8.104, 3.951, 8.834], [0.556, 2.949, 8.825], [3.469, 4.04, 6.583], [10.381, 9.56, 12.408], [7.447, 10.14, 6.61], [9.089, 7.184, 13.398], [4.639, 2.446, 12.481], [2.373, 10.052, 12.201], [0.804, 5.521, 10.706], [0.722, 6.849, 11.625], [3.98, 4.497, 8.088], [5.157, 0.792, 7.441], [2.071, 5.645, 9.731], [7.908, 0.183, 10.826], [5.375, 10.514, 13.941], [7.414, 4.981, 6.547], [7.981, 9.109, 10.395], [8.967, 8.09, 11.165], [8.0, 6.699, 18.5], [1.468, 2.497, 16.88], [8.096, 1.534, 18.617], [8.33, 0.314, 16.8], [9.824, 0.427, 18.916], [8.197, 5.432, 16.72], [6.168, 5.631, 18.184], [0.976, 7.72, 16.792], [6.44, 6.245, 13.509], [9.939, 2.939, 18.873], [2.907, 9.841, 22.666], [10.078, 8.144, 19.031], [2.905, 3.157, 21.14], [2.822, 3.98, 17.19], [6.405, 8.406, 21.146], [9.846, 9.467, 17.513], [4.656, 7.003, 20.66], [6.394, 2.885, 19.039], [9.907, 9.837, 22.671], [8.155, 9.525, 20.853], [2.905, 1.781, 22.613], [9.764, 5.662, 18.736], [4.684, 3.007, 17.053], [4.658, 0.492, 22.238], [3.006, 9.475, 17.302], [9.758, 4.144, 17.212], [2.906, 7.031, 22.616], [1.156, 9.524, 20.85], [1.158, 7.004, 20.659], [6.462, 0.347, 18.604], [1.155, 4.274, 20.848], [6.406, 3.158, 21.14], [8.157, 0.49, 22.239], [2.903, 4.59, 22.667], [8.154, 7.005, 20.66], [3.092, 5.657, 18.343], [4.654, 1.754, 20.656], [8.156, 5.741, 22.239], [1.158, 1.753, 20.655], [9.906, 3.157, 21.14], [1.038, 5.07, 17.09], [6.407, 4.586, 22.669], [4.608, 10.61, 16.98], [4.655, 5.741, 22.241], [8.157, 1.753, 20.656], [6.461, 9.648, 16.839], [1.156, 5.74, 22.238], [9.906, 7.028, 22.613], [1.199, 1.432, 18.58], [4.656, 4.275, 20.852], [2.874, 8.155, 18.91], [9.906, 8.407, 21.144], [8.212, 8.184, 17.22], [4.659, 9.527, 20.849], [9.906, 1.777, 22.609], [1.148, 10.347, 17.284], [2.907, 8.407, 21.143], [4.726, 1.558, 18.539], [1.157, 0.492, 22.236], [6.372, 8.081, 19.028], [4.67, 6.941, 18.569], [2.99, 0.424, 18.826], [6.405, 9.835, 22.674], [2.386, 9.2, 15.324], [9.906, 4.588, 22.667], [2.871, 2.947, 18.99], [6.395, 4.126, 16.747], [6.372, 0.435, 15.184], [1.088, 6.616, 18.501], [6.407, 1.775, 22.608], [8.156, 4.275, 20.85], [6.403, 7.026, 22.615], [6.828, 8.392, 15.242], [7.96, 2.846, 17.09], [6.97, 3.429, 14.852], [2.967, 0.739, 10.756], [0.817, 1.229, 13.688], [2.816, 8.512, 13.323], [6.722, 4.293, 13.033], [8.248, 1.885, 15.115], [5.319, 7.249, 14.726], [8.588, 7.655, 15.177], [6.33, 10.305, 12.661], [9.976, 9.118, 15.423], [2.666, 4.012, 15.002], [3.552, 6.4, 13.809], [0.998, 7.779, 13.823], [7.649, 6.818, 12.049], [9.835, 3.107, 15.396], [1.176, 2.624, 14.862]]}, "run_times": ["melt and quench of 2 cells with the learned potential PET-MAD, 64 runs (162 atoms): 2,016 to 4,498 s each on 4 vCPUs (AMD EPYC, Intel Xeon).", "r²SCAN relaxation, 128 runs (162 atoms): 100 to 1,011 s each on 16 vCPUs (AMD EPYC, Intel Xeon).", "HSE06 single point, 4 runs (162 atoms): 415 to 846 s each on 16 vCPUs (AMD EPYC, Intel Xeon)."]}